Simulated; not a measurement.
{"title": "A matched pair for the selective deposition of Ru: Ru(EtCp)₂, with pyridine as the inhibitor, on oxidised Mo and on SiOCH", "precursor": "Ru(EtCp)₂ [bis(ethylcyclopentadienyl)ruthenium]", "inhibitor": "pyridine", "series": ["Selective deposition: Ru(EtCp)₂ [bis(ethylcyclopentadienyl)ruthenium], after pyridine, on two surfaces. The first is each member in turn, and the second is methylated amorphous SiO₂ (a model of SiOCH), with 2.8 Si–CH₃ and 1.4 OH per nm²", "Selective deposition: Ru(EtCp)₂ [bis(ethylcyclopentadienyl)ruthenium], after each inhibitor, on two surfaces. The first is amorphous MoO₃ with 4.1 OH per nm² (a model of molybdenum's native oxide), and the second is methylated amorphous SiO₂ (a model of SiOCH), with 2.8 Si–CH₃ and 1.4 OH per nm²"], "method": "Plane-wave PAW DFT, on periodic slabs. Learned potentials quenched any glass and proposed the poses and paths, and r²SCAN+rVV10 refined the lowest, so it gives the structures, bond lengths and charges. The other functionals' energies are single points on those structures, with hybrids only where the slab has a gap. A lower pose or path may exist, and only a few sorts of first reaction were searched. On a layer those were up to three sorts at what is left of the surface, and one attack on the inhibitor.", "known_errors": "Such calculations failed our test of whether they predict a measured selectivity. A kinetic rule, which we fixed beforehand, turned their energies into a call of growth on one surface, on the other, or with no selectivity. It was right for 22 of 50 published cases (44%), where always saying “no selectivity” is right for 25. Of the 25 selective cases it got 6 and had 3 backwards, and it called 9 of the other 25 selective. Where all the functionals agreed it was right for 19 of 38. On 24 further cases it got 11, as does that same guess. This tests the slabs, the energies and that rule together, and says nothing of any one energy's accuracy. The simpler comparisons of rates that are given here weren't tested themselves, and neither they nor the methods' agreement should be read as a forecast of whether or where a film grows. Each surface is one small, ideal patch, which is taken to stay as it is. A rate is that of the most reactive site that was found, however scarce, so a face with few such sites can seem as reactive as one with many. Steps, grain boundaries, dirt, later reactions, the precursor's decomposition in the gas and the growth of nuclei are left out, so a ratio of first steps' rates isn't a film's selectivity. This method's transition states missed our check against measurements: r²SCAN+rVV10 put 18 of 19, mostly of small molecules on silicon and metals, lower against the gas than experiments do, and was off by 0.38 eV on average (76% of their mean size, or 3.7 decades in a rate at 250 °C), and rev-vdW-DF2 by 0.30 eV (59%). A second check judged r²SCAN+rVV10's mean errors by pass marks that we fixed beforehand. Its measurements are mostly of small molecules, and its desorptions mostly of weakly bound ones, near 200 K. The 55 free-energy barriers to desorption from metals were 22% off, mostly too high, which passes, but is no better than guessing one value for all (rev-vdW-DF2 was 30% off, mostly too low, and misses). Without Au and Ag r²SCAN+rVV10's error is 32%, which would miss. The 31 on bare oxides and graphite were 18% off, which passes (rev-vdW-DF2 was 29% off, and misses). The 20 prefactors of desorption were 1.5 decades off, mostly too high, which only just passes, but is no better than guessing one value for all. The 16 free-energy barriers to a first reaction on metals were 26% off, mostly too low, which misses (rev-vdW-DF2 was 26% off, mostly too low, and misses). The 14 free-energy barriers to a layer's decomposition on metals were 51% off, mostly too high, which misses, and is no better than guessing one value for all (rev-vdW-DF2 was 50% off, and misses). The worst was four times too high, in a perfect layer that left its fragments no free site, and 3 more layers gave no value. The 10 chances that a precursor reacts at a collision were 4.2 decades off, too high in 8, which misses, and is no better than guessing one value for all (rev-vdW-DF2 was 4.0 decades off, too high in 8, and misses). About half of those references are our estimates from the dose that saturates a face, whereas the calculation is for its best site. The 12 chances that H₂ or CH₄ reacts at a collision with a metal were 1.6 decades off, too high in 12, which passes (rev-vdW-DF2 was 1.0 decades off, too high in 10, and passes). The 43 full layers' densities were 27% off, which misses. On metals the outcome was right for 42 of 43 molecules that react on heating, and 18 of 27 that leave whole, which misses. Another 5 of its slowest cases hadn't ended. No rate was checked for a precursor of Mo, Ru or Hf, on a native oxide, or for any precursor on a layer. The SiOCH slab may not be in its lowest form. ", "definitions": "Energies are electronic ones, in eV, with no zero-point term. A binding energy, a top and a reaction energy count from the surface and the molecule apart, and are negative where they lie lower. A reaction's top is its highest saddle, or what stands in for one, and its products may lie higher still. Its barrier is that top above the whole molecule's bound state, as it's given. No barrier was searched between that state and the gas or a path's start, so the desorption barrier is taken as the binding's size. A reaction's values are those of the site where its path was followed, and its product may lie lower at another. A table of the fastest reaction's rates takes each method's own fastest at each temperature. But on a layer each reaction's way in from the gas was followed too, and gives the top where it's the harder step. A star marks what is bound to the surface, and ·H a molecule or ligand that has taken up a hydrogen.", "rates": {"about": "Rates are by transition-state theory, from each named method's energies on r²SCAN+rVV10's structures, with a value for each temperature. The spread is the range of the methods' logarithms. rev-vdW-DF2 and optB88-vdW are close kin, so their agreement shows little. Gases are ideal, with their translation, rigid rotation, symmetry number and spin. Calculated vibrations are r²SCAN+rVV10's harmonic ones, of the whole molecule and of the surface's light atoms that it engages. A small imaginary one counts as real, and any under 50 cm⁻¹ is raised to that. Estimated vibrations come from a rule of ours, which turns a gas's rigid motions into soft vibrations and is fitted to calculated ones, so their prefactors are only typical ones. On 919 calculated states, most of them outside that fit, it misses the free energy's thermal part by 12% on average (about 13-fold in a rate at 280 °C), and by far more with bulky ligands, so it's shifted to match a like calculated state where there is one. For a bulky precursor that is bonded or reacting on an insulator's layer, that shift instead comes from fits of ours to how tightly its structure is held, made on about 4,000 calculated states. With each face left out in turn, they miss those states' thermal part by 5% on average (about threefold in a rate at 250 °C). They're less sure in the most crowded states, and at a top that is no saddle. Every site is taken to cover 0.2 nm², to match the calculated one, to ignore its neighbours and to trap each molecule that strikes it while it's empty. Desorption follows from that by detailed balance. “At once” marks a constant over kT/h, about 10¹³ s⁻¹, where this theory fails and no spread is given. A reaction's rate is how fast an unreacted site is converted for good, if that were its only reaction. A product can fall back until its by-product leaves, or until a further step uses it up, which is assumed to take a second. Only the time that a site spends unreacted is counted, so a rate can exceed that step's. A reaction with no barrier, whose product lies below the bound molecule, is taken straight from the gas, with no wait as that molecule, so its rate is an upper limit. The rate includes the wait for a molecule, so it can't exceed the collisions, and methods that all reach that limit may still differ on the barrier. Tunnelling, other conformers and a weakly bound molecule's free gliding are left out, so the spread isn't the whole error. These are single steps on an ideal face, and not rates of growth.", "celsius": [150, 250, 350], "pressures_Pa": {"precursor": 10, "inhibitor": 100}}, "surfaces": {"oxidised Mo": {"is": "amorphous MoO₃ with 4.1 OH per nm² (a model of molybdenum's native oxide)", "note": "This is one patch of 1.5 nm² of one glass, whose sites differ from each other and from other patches'. It has a hollow about 5 Å deep. All of its Mo is Mo(VI), where a real native oxide has lower oxides and the metal beneath it, which can take or give electrons.", "slab's_band_edges_from_the_vacuum_eV": {"r²SCAN+rVV10": {"highest_filled": -8.36, "lowest_empty": -6.07}, "HSE06-D3(BJ)": {"highest_filled": -9.15, "lowest_empty": -5.84}}}, "SiOCH": {"is": "methylated amorphous SiO₂ (a model of SiOCH), with 2.8 Si–CH₃ and 1.4 OH per nm²", "note": "This is one patch of 1.5 nm² of one glass, whose sites differ from each other and from other patches'. It has strained small rings, and hollows about 5 Å deep. Its methyls are all on top, where a real low-k film also has them inside, and often pores.", "slab's_band_edges_from_the_vacuum_eV": {"r²SCAN+rVV10": {"highest_filled": -7.73, "lowest_empty": -1.43}, "HSE06-D3(BJ)": {"highest_filled": -8.57, "lowest_empty": -1.24}}}}, "precursor_on_the_clean_surfaces": {"oxidised Mo": {"cell": "1.46 nm², 105 atoms before the gas, 1×1 k-points and 540 eV", "doubts": ["Some of these results are doubtful; see the notes after them."], "whole_molecule": {"shortest_distances_Å": {"its H to the face's Mo": 3.08}, "bader_charge_of_the_bound_molecule_e": 0.97, "binding_energy_eV": {"r²SCAN+rVV10": -1.49, "rev-vdW-DF2": -1.18, "optB88-vdW": -1.64, "HSE06-D3(BJ)": -1.62, "spread": "0.46 eV (31%)"}, "vibrations": "calculated", "desorption": {"log10_prefactor_per_second_at_250_C": 16.7, "log10_rate_constant_per_second": {"r²SCAN+rVV10": [0.5, 3.7, 5.7], "rev-vdW-DF2": [4.2, 6.6, 8.2], "optB88-vdW": [-1.2, 2.2, 4.5], "HSE06-D3(BJ)": [-1.1, 2.4, 4.6], "spread": [5.4, 4.4, 3.7]}}}, "fastest_reaction_by_r²SCAN+rVV10_at_250_C": {"equation": "O–H* + Ru(EtCp)₂ → O–Ru(EtCp)* + EtCpH", "sort": "exchange of its EtCp with the face's O–H", "lengths_at_its_top_Å": {"O–H, parting": 2.06, "H–C, forming": 1.11, "Ru–O, forming": 2.85}, "reaction_energy_with_the_by_product_in_the_gas_eV": {"r²SCAN+rVV10": 0.47, "rev-vdW-DF2": 0.59, "optB88-vdW": 0.31, "HSE06-D3(BJ)": 0.58, "spread": "0.28 eV (60%)"}, "desorption_barrier_of_the_by_product_eV": {"r²SCAN+rVV10": 1.32, "rev-vdW-DF2": 1.26, "optB88-vdW": 1.45, "HSE06-D3(BJ)": 1.18, "spread": "0.27 eV (20%)"}, "vibrations": "calculated", "log10_prefactor_per_second_at_250_C": 11.7}, "note_on_the_rates": "They take the molecule to wait as the bound ion, whose coverage isn't known. An empty site's rate, which is an upper limit, has a log10 of -0.9 at 250 °C in r²SCAN+rVV10.", "other_reactions": [{"equation": "Ru(EtCp)₂ → C₁₄H₁₇Ru* + H*, by C–H scission", "doubts": ["Some of these results are doubtful; see the notes after them."], "r²SCAN+rVV10": {"reaction_energy_eV": -1.27}, "notes_on_the_results": {"doubts": ["Another proposed path, which might be lower, came to nothing in DFT."]}}], "notes_on_the_results": {"doubts": ["In r²SCAN+rVV10 both the bound molecule and the face have gained spin, so an electron has probably moved between them, and the binding includes that.", "The bound molecule is an ion, with a Bader charge of +1.0 e and no bond to the face.", "D3's coefficients for Mo switch near these structures, by a step of about 0.18 eV for each such atom, so HSE06-D3(BJ)'s values are less sure.", "The program warned of the electronic state or energy of the bound molecule (changed order)."]}}, "SiOCH": {"whole_molecule": {"shortest_distances_Å": {"its C to the face's H": 2.1}, "bader_charge_of_the_bound_molecule_e": 0.03, "binding_energy_eV": {"r²SCAN+rVV10": -0.84, "rev-vdW-DF2": -0.77, "optB88-vdW": -1.1, "HSE06-D3(BJ)": -0.97, "ωB97M-V": -0.9, "spread": "0.33 eV (39%)"}, "vibrations": "calculated", "desorption": {"log10_prefactor_per_second_at_250_C": 17.3, "log10_rate_constant_per_second": {"r²SCAN+rVV10": [8.6, 10.3, 11.4], "rev-vdW-DF2": [9.3, 10.9, 11.9], "optB88-vdW": [5.5, 7.8, 9.3], "HSE06-D3(BJ)": [7.0, 9.0, 10.3], "ωB97M-V": [7.8, 9.6, 10.8], "spread": [3.8, 3.1, 2.6]}}}, "fastest_reaction_by_r²SCAN+rVV10_at_250_C": {"equation": "O–H* + Ru(EtCp)₂ → O–Ru(EtCp)* + EtCpH", "doubts": ["Some of these results are doubtful; see the notes after them."], "sort": "exchange of its EtCp with the face's O–H", "lengths_at_its_top_Å": {"O–H, parting": 1.24, "H–C, forming": 1.35, "Ru–O, forming": 2.17}, "reaction_energy_with_the_by_product_in_the_gas_eV": {"r²SCAN+rVV10": 1.98, "rev-vdW-DF2": 1.89, "optB88-vdW": 1.57, "HSE06-D3(BJ)": 1.96, "ωB97M-V": 2.02, "spread": "0.45 eV (23%)"}, "desorption_barrier_of_the_by_product_eV": {"r²SCAN+rVV10": 1.73, "rev-vdW-DF2": 1.62, "optB88-vdW": 1.71, "HSE06-D3(BJ)": 1.57, "ωB97M-V": 1.57, "spread": "0.16 eV (9%)"}, "vibrations": "calculated", "log10_prefactor_per_second_at_250_C": 12.2, "notes_on_the_results": {"doubts": ["A stretch of its way has no located saddle, and a higher one may lie there."]}}}}, "inhibitor_on_the_clean_surfaces": {"oxidised Mo": {"cell": "1.46 nm², 105 atoms before the gas, 1×1 k-points and 540 eV", "doubts": ["Some of these results are doubtful; see the notes after them."], "whole_molecule": {"shortest_distances_Å": {"its N to the face's Mo": 2.28}, "bader_charge_of_the_bound_molecule_e": 0.19, "binding_energy_eV": {"r²SCAN+rVV10": -0.9, "rev-vdW-DF2": -0.87, "optB88-vdW": -0.99, "HSE06-D3(BJ)": -0.96, "ωB97M-V": -0.91, "spread": "0.12 eV (13%)"}, "vibrations": "calculated", "desorption": {"log10_prefactor_per_second_at_250_C": 17.5, "log10_rate_constant_per_second": {"r²SCAN+rVV10": [8.3, 10.1, 11.3], "rev-vdW-DF2": [8.7, 10.4, 11.5], "optB88-vdW": [7.3, 9.2, 10.6], "HSE06-D3(BJ)": [7.7, 9.6, 10.8], "ωB97M-V": [8.3, 10.0, 11.2], "spread": [1.4, 1.2, 0.9]}}}, "fastest_reaction_by_r²SCAN+rVV10_at_250_C": {"equation": "pyridine → C₅H₅N(H)*, with what it took from the face in brackets", "doubts": ["Some of these results are doubtful; see the notes after them."], "sort": "a reaction in which the face's O–H bond parts", "bader_charge_of_the_gas's_atoms_at_its_end_e": 0.4, "reaction_energy_eV": {"r²SCAN+rVV10": -1.74, "rev-vdW-DF2": -1.64, "optB88-vdW": -1.87, "HSE06-D3(BJ)": -1.76, "ωB97M-V": -1.75, "spread": "0.23 eV (13%)"}, "vibrations": "calculated", "notes_on_the_results": {"doubts": ["No barrier was found on the path to its product. By r²SCAN+rVV10 at 250 °C its product mostly falls back, so its rate rests on the assumed further step, and would be higher if that is quicker."]}}, "other_reactions": [{"equation": "pyridine → C₅H₄N* + H*, by C–H scission", "r²SCAN+rVV10": {"reaction_energy_eV": -1.05}, "notes_on_the_results": {"doubts": ["No path was found."]}}], "notes_on_the_results": {"doubts": ["D3's coefficients for Mo switch near these structures, by a step of about 0.18 eV for each such atom, so HSE06-D3(BJ)'s values are less sure."]}}, "SiOCH": {"whole_molecule": {"shortest_distances_Å": {"its N to the face's H": 1.63}, "bader_charge_of_the_bound_molecule_e": 0.08, "binding_energy_eV": {"r²SCAN+rVV10": -0.84, "rev-vdW-DF2": -0.81, "optB88-vdW": -0.98, "HSE06-D3(BJ)": -0.92, "ωB97M-V": -0.82, "spread": "0.17 eV (20%)"}, "vibrations": "calculated", "desorption": {"log10_prefactor_per_second_at_250_C": 16.6, "log10_rate_constant_per_second": {"r²SCAN+rVV10": [7.7, 9.4, 10.6], "rev-vdW-DF2": [8.1, 9.7, 10.8], "optB88-vdW": [6.1, 8.1, 9.4], "HSE06-D3(BJ)": [6.7, 8.6, 9.9], "ωB97M-V": [8.0, 9.6, 10.7], "spread": [2.0, 1.6, 1.4]}}}, "reactions": "None was found, of the sorts that are searched."}}, "inhibitor_layers": {"oxidised Mo": {"form": "a layer of C₅H₄N and H from pyridine, held by C–O bonds (pyridine → C₅H₄N* + H*)", "doubts": ["Some of these results are doubtful; see the notes after them."], "molecules_in_the_cell": 3, "molecules_per_nm2": 2.0, "height_Å": 2.1, "bonds_to_the_face": {"C–O": {"for_each_molecule": 1.0, "mean_Å": 1.28}}, "hydrogen_bonds": {"its N–H to the face's O": {"for_each_molecule": 1.0, "mean_Å": 1.73}}, "share_of_the_face_hidden_from_above": 0.52, "widest_opening_from_above_Å": 6.6, "widest_opening_with_one_missing_Å": 7.9, "face's_protons_left_in_the_cell": {"O–H": 6}, "energy_of_adding_the_first_eV": {"r²SCAN+rVV10": -1.86, "rev-vdW-DF2": -1.65, "optB88-vdW": -1.77, "HSE06-D3(BJ)": -2.21, "spread": "0.56 eV (30%)"}, "notes_on_the_results": {"doubts": ["No path was found to this form, so the layer may not form.", "The layer that we call full hides 52% of the face, not counting the face's own groups, and has an opening 6.6 Å wide. One more molecule can be added, and only our criterion on its energy stops the layer there.", "A proton moved as the first molecule relaxed, so that its energy is that of C₅H₅N, and not quite its equation's.", "Its first molecule's energy is -1.85 eV in r²SCAN+rVV10, where the separate calculation of its reactions on the clean face gave -1.05, at another site or in another pose or cell.", "The relaxation of the cell with 3 molecules stopped with a force of 0.23 eV/Å.", "The program warned of the cell with 3 molecules (changed order).", "The program warned of the cell with 4 molecules (changed order, unconfirmed state).", "The program warned of the layer with a hole (changed order).", "D3's coefficients for Mo switch near these structures, by a step of about 0.18 eV for each such atom, so HSE06-D3(BJ)'s values are less sure."]}}, "SiOCH": {"no_layer": "No layer was built, since by r²SCAN+rVV10 the whole molecule leaves within a second even at 100 °C, and no reaction that was found would leave a lasting product within an hour at 1 kPa and up to 400 °C."}}, "comparison": {"about": "These are calculated steps on ideal slabs, and no forecast of whether or where a film grows, even where the methods agree. A rule that we built on such steps called 22 of 50 published cases of selective deposition rightly (44%), where always saying “no selectivity” gets 25. What follows comes from the same states as the rates above. The precursor's uptake is how often an empty site gains it for at least a second. Where the bound molecule stays that long, every collision is assumed to count, less any that a calculated saddle before that state turns back. Otherwise it's the collisions times the chance of its likeliest reaction that leaves its central atom there. It has a range where a product can fall back or carry that atom off, or where the whole molecule, if it ignored its neighbours, would fill most sites but leaves within a second, as the further step that uses that state up takes a second or no time. Where r²SCAN+rVV10 has a by-product leave within that second, its calculated exit is the further step, and gives no range. By our own criterion the inhibitor stays where a lone molecule takes the layer's form within 100 s at 100 Pa, and then can't return to the gas within a second. A form that loses an H to a metal, or an acidic one to a bare metallic nitride's N or a metal's adsorbed O (whose hop to the metal is assumed), stays instead unless it's over 0.2 eV uphill in free energy, with that H adsorbed or gone as H₂ at 0.1 Pa, and always where we lack the H's energy. The layer is then taken to be complete, unless heat removes one of its molecules, or takes one over the top of a scission on a metal (other than a β hydrogen's), within a second, which may only thin it, and the precursor then has no rate. Nor has it where a form that wouldn't last crosses such a top, or loses one of two fragments other than H, sooner than it returns to the gas. Otherwise, where no form stays the surface is taken to be clean, though a few molecules may still break there, and where only another form does, whose layer wasn't calculated, the precursor has no rate. A layer is full by our own cut-off on what a further molecule gains, and a missing molecule's site is as it was before the inhibitor came. Further bonds, cross-links and reactions of a molecule's leftover ligands are left out, and only a few sorts of loss were searched. A form that has given off a by-product is assumed not to return, though on a hydroxylated oxide it might, by taking a neighbouring OH's proton.", "the_inhibitor's_fate": {"oxidised Mo": {"note": "These leave out its decomposition, which has no calculated rate."}, "SiOCH": {"r²SCAN+rVV10": ["doesn't stay", "doesn't stay", "doesn't stay"], "rev-vdW-DF2": ["doesn't stay", "doesn't stay", "doesn't stay"], "optB88-vdW": ["doesn't stay", "doesn't stay", "doesn't stay"], "HSE06-D3(BJ)": ["doesn't stay", "doesn't stay", "doesn't stay"], "ωB97M-V": ["doesn't stay", "doesn't stay", "doesn't stay"]}}, "log10_of_the_precursor's_uptake_on_oxidised Mo_over_that_on_SiOCH": {"without the inhibitor": {"r²SCAN+rVV10": ["13.5 to 22.8", "13.6 to 18.6", 10.7], "rev-vdW-DF2": ["12.2 to 22.0", 11.4, 8.9], "optB88-vdW": ["14.4 to 18.1", "11.8 to 14.7", 9.2], "HSE06-D3(BJ)": ["19.5 to 22.8", "13.1 to 18.4", 10.6], "spread": [7.3, 7.2, 1.8]}}, "at_250_C": {"the inhibitor": "By r²SCAN+rVV10, on oxidised Mo the inhibitor has no known fate, and on SiOCH it doesn't stay.", "without the inhibitor": "By r²SCAN+rVV10, on oxidised Mo the precursor is taken up by reacting (O–H* + Ru(EtCp)₂ → O–Ru(EtCp)* + EtCpH), at about 10^-1 s⁻¹, or at about 10^4 s⁻¹ if the whole molecule, which is held as an ion, perhaps only one to a cell, but leaves within a second, is used up at once. On SiOCH the precursor is taken up by reacting (O–H* + Ru(EtCp)₂ → O–Ru(EtCp)* + EtCpH), at under 10^-10 s⁻¹. On SiOCH part of that reaction's way has no calculated top, so the rate may be too high. Its calculated uptake is at least tenfold faster on oxidised Mo by all 4 methods."}}, "run_times": {"about": "Measured hours of all the calculations that this pair draws on, most of which other records share. A card is a GPU.", "programs": ["dft", "dft", "PET-MAD-S 1.6.0", "dft-python", "simple-dftd3 1.7"], "r²SCAN+rVV10": {"core_hours": 2389.01, "card_hours": 1.58}, "rev-vdW-DF2": {"core_hours": 87.69}, "optB88-vdW": {"core_hours": 108.84}, "HSE06-D3(BJ)": {"core_hours": 303.77, "card_hours": 0.12}, "ωB97M-V": {"core_hours": 40.94, "card_hours": 0.1}, "searches, and other runs": {"core_hours": 409.67, "card_hours": 0.29}}}